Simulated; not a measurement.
{"material": "amorphous La₀.₇Ba₀.₃O₁.₃₅ on Si", "family": "amorphous insulators on silicon, germanium and other cubic channels", "design": {"channel": "Si", "host": "La", "guest": "Ba", "share": 0.3, "nitrogen": 0}, "what": "one periodic stack of amorphous La₀.₇Ba₀.₃O₁.₃₅ and Si(001), with two interfaces", "formula": "Ba13La30O74Si88", "method": "A stack is periodic, with two abrupt interfaces on Si(001), and has no native oxide, interlayer, hydrogen or fixed charge. The insulator has just enough extra anions to take the electrons of the faces' cut bonds. The insulator was melted and quenched between the faces by the learned potential PET-MAD, with every mass set to 25 u, under restraints that keep the channel whole, its back bonds free of anions, the anions apart and the film unpolarised. Then r²SCAN relaxed it for up to about eight steps at one k-point, with the channel's inner planes held, and lined up the two sides by the potentials at their atoms. The insulator's edges are medians over 6 cells of the glass alone, which PET-MAD quenched and r²SCAN relaxed. They are from PBE0 with 1/ε∞ of exact exchange, in one snapshot of PET-MAD's zero-point and 300 K vibrations. The channel's edges are HSE06's at r²SCAN's lattice, with the valence edge raised as spin–orbit coupling raises r²SCAN's. The code is our DFT code, but for the channel's lattice and spin–orbit shift and the glass's ε∞, which are VASP's.", "check_against_measurements": {"summary": "This method failed its check, against internal photoemission from one group on 12 channels and photoemission from seven groups on silicon. Between channels, a change in the insulator's conduction edge over the channel's valence edge was 0.68 eV off (root mean square), where 0.5 was allowed and predicting no change gives 0.70. A change of insulator was 0.69 eV off for electrons, against 0.64, and 0.87 for holes, against 0.92. Without silica, both were about twice as far off as predicting no change. Against internal photoemission, the conduction edges of insulators other than silica lay 0.5 eV too low on silicon, on average, and 0.5 eV too high on germanium. Barriers for holes were 0.7 eV too high on average, and Al₂O₃'s and HfO₂'s on silicon 0.9 to 2.3 eV too high. Nine of the alloy channels weren't compared, SiGe among them. The channel's gap, which the barrier for electrons subtracts, is unchecked, as are the density, the permittivity and the bonds.", "properties": {}}, "caveats": ["The potential feels no long-range field, and it sets where the ions near the interface end up, and so the interface's dipole. Melting eight pairs again in r²SCAN moved their mean barriers by up to 0.7 eV, and the standard errors leave that out.", "A stack has a gap if r²SCAN gives it over 0.3 eV at its one k-point. The others are averaged in, and the mean is unsound if they are the majority.", "By our own rule, a cell is partly crystallised if its cations' strongest Bragg peak is over half a perfect crystal's. Glassy ones have 0.15 to 0.4 of it, and some lie between.", "The hybrid's gaps of these glasses can miss those of real films by about 2 eV either way. Silica's is 9.9 eV against a measured 8.9 (Afanas'ev and Stesmans, 2000)."], "against_photoemission": "This very pair wasn't compared. In the check's AlLaO₃ on Si, the insulator's conduction edge over the channel's valence edge is within 0.1 eV of one group's measured value, and the barrier for holes is 0.36 eV above what follows from that group's gap of the insulator. In the check's LaLuO₃ on Si, the insulator's conduction edge over the channel's valence edge is 0.12 eV below one group's measured value, and the barrier for holes is 0.21 eV above what follows from that group's gap of the insulator. In the check's LaScO₃ on Si, the insulator's conduction edge over the channel's valence edge is 0.18 eV below one group's measured value, and the barrier for holes is within 0.1 eV of what follows from that group's gap of the insulator. This design may miss by another amount.", "this_stack": {"electron_barrier_ev": 1.397, "hole_barrier_ev": 2.144, "r2scan_gap_at_one_k_point_ev": 1.176}, "mean_of_all_stacks": {"electron_barrier_ev": 1.334, "hole_barrier_ev": 2.207, "percent_with_a_gap": 90.0}, "partly_crystallised": false, "strongest_bragg_peak_of_the_cations": 0.491, "mean_atom_of_the_channel_faces": {"bonds_to_insulator_anions": 2.0, "bonds_to_insulator_cations": 0.0, "bonds_along_the_face": 0.0, "share_with_under_four_bonds": 0.0}, "largest_force_left_ev_angstrom": 0.382, "quench_ps": 13.8, "structure_from_learned_potential": {"lattice_angstrom": [[10.88, 0.0, 0.0], [0.0, 10.88, 0.0], [0.0, 0.0, 34.337]], "sites_fractional": [["Si", 0.0163, 0.0208, 0.3947], ["Si", 0.2314, 0.2323, 0.3969], ["Si", 0.9742, 0.4885, 0.3965], ["Si", 0.2701, 0.7797, 0.3972], ["Si", 0.4785, 0.9908, 0.3982], ["Si", 0.7689, 0.2692, 0.395], ["Si", 0.527, 0.5219, 0.3989], ["Si", 0.7258, 0.7385, 0.4013], ["Si", 0.1254, 0.3816, 0.359], ["Si", 0.3746, 0.1288, 0.357], ["Si", 0.1268, 0.8781, 0.3565], ["Si", 0.3789, 0.6296, 0.36], ["Si", 0.6272, 0.3805, 0.3569], ["Si", 0.8742, 0.1264, 0.3559], ["Si", 0.6215, 0.8778, 0.3597], ["Si", 0.8685, 0.6328, 0.3585], ["Si", 0.0024, 0.2533, 0.3173], ["Si", 0.2512, 0.0026, 0.3165], ["Si", 0.9997, 0.7507, 0.318], ["Si", 0.2532, 0.5037, 0.3189], ["Si", 0.5017, 0.253, 0.3178], ["Si", 0.748, 0.9986, 0.3181], ["Si", 0.5009, 0.7519, 0.3179], ["Si", 0.7515, 0.5039, 0.3168], ["Si", 0.125, 0.125, 0.2772], ["Si", 0.375, 0.375, 0.2772], ["Si", 0.125, 0.625, 0.2772], ["Si", 0.375, 0.875, 0.2772], ["Si", 0.625, 0.125, 0.2772], ["Si", 0.875, 0.375, 0.2772], ["Si", 0.625, 0.625, 0.2772], ["Si", 0.875, 0.875, 0.2772], ["Si", 0.0, 0.0, 0.2376], ["Si", 0.25, 0.25, 0.2376], ["Si", 0.0, 0.5, 0.2376], ["Si", 0.25, 0.75, 0.2376], ["Si", 0.5, 0.0, 0.2376], ["Si", 0.75, 0.25, 0.2376], ["Si", 0.5, 0.5, 0.2376], ["Si", 0.75, 0.75, 0.2376], ["Si", 0.125, 0.375, 0.198], ["Si", 0.375, 0.125, 0.198], ["Si", 0.125, 0.875, 0.198], ["Si", 0.375, 0.625, 0.198], ["Si", 0.625, 0.375, 0.198], ["Si", 0.875, 0.125, 0.198], ["Si", 0.625, 0.875, 0.198], ["Si", 0.875, 0.625, 0.198], ["Si", 0.0, 0.25, 0.1584], ["Si", 0.25, 0.0, 0.1584], ["Si", 0.0, 0.75, 0.1584], ["Si", 0.25, 0.5, 0.1584], ["Si", 0.5, 0.25, 0.1584], ["Si", 0.75, 0.0, 0.1584], ["Si", 0.5, 0.75, 0.1584], ["Si", 0.75, 0.5, 0.1584], ["Si", 0.125, 0.125, 0.1188], ["Si", 0.375, 0.375, 0.1188], ["Si", 0.125, 0.625, 0.1188], ["Si", 0.375, 0.875, 0.1188], ["Si", 0.625, 0.125, 0.1188], ["Si", 0.875, 0.375, 0.1188], ["Si", 0.625, 0.625, 0.1188], ["Si", 0.875, 0.875, 0.1188], ["Si", 0.9996, 0.9993, 0.0798], ["Si", 0.2568, 0.2426, 0.0803], ["Si", 0.0005, 0.4982, 0.0789], ["Si", 0.2522, 0.7482, 0.0778], ["Si", 0.5033, 0.9967, 0.0782], ["Si", 0.7512, 0.2486, 0.0779], ["Si", 0.4987, 0.5026, 0.0791], ["Si", 0.7558, 0.7435, 0.0791], ["Si", 0.1283, 0.3665, 0.0433], ["Si", 0.3795, 0.1202, 0.0379], ["Si", 0.1212, 0.8726, 0.0401], ["Si", 0.38, 0.6268, 0.0361], ["Si", 0.6235, 0.3778, 0.0401], ["Si", 0.8789, 0.1222, 0.0381], ["Si", 0.6324, 0.8693, 0.0401], ["Si", 0.8772, 0.6171, 0.0369], ["Si", 0.0288, 0.2289, 0.0011], ["Si", 0.231, 0.0105, 0.0011], ["Si", 0.9852, 0.7629, 0.9986], ["Si", 0.2646, 0.4714, 0.0039], ["Si", 0.4839, 0.2721, 0.0006], ["Si", 0.7754, 0.9722, 0.0002], ["Si", 0.536, 0.7308, 0.9971], ["Si", 0.7299, 0.5095, 0.9975], ["O", 0.9124, 0.1917, 0.8837], ["O", 0.6716, 0.0182, 0.7372], ["O", 0.0892, 0.2954, 0.6115], ["La", 0.6238, 0.0283, 0.5856], ["Ba", 0.2727, 0.5577, 0.8346], ["La", 0.0739, 0.2431, 0.8315], ["O", 0.8516, 0.1967, 0.6868], ["O", 0.1258, 0.4221, 0.8845], ["La", 0.266, 0.3271, 0.744], ["O", 0.3731, 0.3791, 0.5261], ["O", 0.1526, 0.7849, 0.7843], ["O", 0.116, 0.4082, 0.7914], ["Ba", 0.3703, 0.8891, 0.4926], ["Ba", 0.0021, 0.5476, 0.7457], ["O", 0.1158, 0.0058, 0.6201], ["O", 0.6395, 0.2895, 0.5135], ["O", 0.7172, 0.2249, 0.4373], ["La", 0.1411, 0.4984, 0.6445], ["La", 0.7625, 0.2255, 0.9328], ["O", 0.1989, 0.5066, 0.9629], ["O", 0.5015, 0.2852, 0.7242], ["O", 0.3904, 0.562, 0.9067], ["O", 0.7212, 0.0193, 0.9586], ["O", 0.3701, 0.3693, 0.9892], ["La", 0.7361, 0.0155, 0.4731], ["O", 0.1803, 0.0779, 0.5282], ["O", 0.6412, 0.89, 0.8662], ["Ba", 0.0839, 0.0279, 0.913], ["Ba", 0.5197, 0.7305, 0.6546], ["Ba", 0.8079, 0.4379, 0.4801], ["O", 0.8512, 0.8646, 0.798], ["O", 0.9684, 0.9862, 0.4383], ["O", 0.0441, 0.7086, 0.959], ["La", 0.9877, 0.4992, 0.9315], ["O", 0.6324, 0.6229, 0.4135], ["O", 0.0051, 0.546, 0.4388], ["La", 0.2695, 0.2452, 0.5698], ["La", 0.7939, 0.671, 0.5868], ["Ba", 0.6232, 0.4991, 0.8692], ["O", 0.1306, 0.1209, 0.9882], ["O", 0.5396, 0.235, 0.9588], ["O", 0.6442, 0.3764, 0.6327], ["La", 0.7392, 0.7976, 0.9165], ["La", 0.47, 0.2668, 0.6552], ["Ba", 0.2908, 0.941, 0.8318], ["O", 0.2132, 0.7773, 0.8816], ["O", 0.286, 0.6939, 0.5162], ["O", 0.8918, 0.9082, 0.8918], ["O", 0.272, 0.2662, 0.4414], ["O", 0.9801, 0.2872, 0.961], ["O", 0.5672, 0.0648, 0.6591], ["O", 0.2865, 0.18, 0.7914], ["O", 0.8455, 0.6215, 0.8951], ["La", 0.316, 0.3606, 0.9136], ["La", 0.8228, 0.3987, 0.6659], ["O", 0.4996, 0.7927, 0.9559], ["O", 0.5564, 0.6931, 0.729], ["La", 0.5765, 0.4033, 0.5671], ["O", 0.9994, 0.9608, 0.6989], ["O", 0.4357, 0.8982, 0.7742], ["O", 0.7811, 0.4391, 0.7288], ["O", 0.212, 0.7379, 0.4379], ["La", 0.6348, 0.8152, 0.7848], ["La", 0.011, 0.9579, 0.7686], ["O", 0.8772, 0.3727, 0.4068], ["La", 0.4929, 0.266, 0.4698], ["La", 0.8021, 0.0436, 0.8477], ["La", 0.2853, 0.7112, 0.938], ["Ba", 0.9006, 0.2945, 0.5665], ["O", 0.9128, 0.1558, 0.7896], ["O", 0.3239, 0.1516, 0.8848], ["O", 0.5518, 0.6223, 0.5839], ["O", 0.345, 0.8662, 0.6904], ["La", 0.0704, 0.1658, 0.4788], ["La", 0.3456, 0.5976, 0.5688], ["La", 0.473, 0.2099, 0.8307], ["O", 0.0271, 0.3438, 0.506], ["O", 0.0754, 0.0199, 0.8341], ["O", 0.4174, 0.3841, 0.8536], ["La", 0.3207, 0.7234, 0.7428], ["O", 0.7725, 0.8015, 0.4414], ["O", 0.0846, 0.376, 0.6977], ["O", 0.2716, 0.9458, 0.9609], ["O", 0.9257, 0.5561, 0.6321], ["O", 0.3349, 0.4094, 0.6157], ["O", 0.478, 0.4555, 0.4382], ["O", 0.1593, 0.6512, 0.6992], ["O", 0.9186, 0.7918, 0.5479], ["La", 0.7767, 0.9994, 0.6728], ["O", 0.8221, 0.0783, 0.6019], ["O", 0.6358, 0.318, 0.8017], ["O", 0.3587, 0.5166, 0.7624], ["O", 0.2379, 0.6873, 0.6176], ["O", 0.6408, 0.6267, 0.984], ["Ba", 0.9971, 0.7658, 0.4708], ["O", 0.8744, 0.8628, 0.9855], ["La", 0.5752, 0.4908, 0.7571], ["La", 0.9894, 0.9802, 0.5666], ["Ba", 0.9977, 0.749, 0.8495], ["O", 0.774, 0.4415, 0.9578], ["O", 0.6083, 0.6224, 0.8103], ["Ba", 0.2377, 0.5081, 0.4673], ["La", 0.7501, 0.2233, 0.7523], ["O", 0.2847, 0.1709, 0.6905], ["O", 0.7019, 0.8433, 0.6254], ["O", 0.7726, 0.4903, 0.5526], ["O", 0.1218, 0.1281, 0.4056], ["O", 0.5202, 0.048, 0.4402], ["O", 0.6014, 0.9685, 0.5212], ["Ba", 0.4862, 0.024, 0.9255], ["La", 0.0793, 0.1626, 0.6672], ["O", 0.8963, 0.0865, 0.5133], ["La", 0.4512, 0.0376, 0.72], ["La", 0.1589, 0.8356, 0.6595], ["O", 0.642, 0.1718, 0.8812], ["O", 0.4704, 0.1894, 0.5872], ["O", 0.3752, 0.8842, 0.4111]]}, "structure_after_r2scan": {"lattice_angstrom": [[10.88, 0.0, 0.0], [0.0, 10.88, 0.0], [0.0, 0.0, 34.337]], "sites_fractional": [["Si", 0.0168, 0.0176, 0.3939], ["Si", 0.2311, 0.2296, 0.395], ["Si", 0.9738, 0.4817, 0.3979], ["Si", 0.2682, 0.7759, 0.3957], ["Si", 0.4758, 0.9861, 0.3966], ["Si", 0.7669, 0.2652, 0.3935], ["Si", 0.528, 0.5172, 0.3969], ["Si", 0.7275, 0.736, 0.3996], ["Si", 0.1244, 0.3798, 0.3587], ["Si", 0.3749, 0.1266, 0.3559], ["Si", 0.126, 0.8757, 0.3555], ["Si", 0.3783, 0.6266, 0.3594], ["Si", 0.628, 0.378, 0.3552], ["Si", 0.8742, 0.123, 0.3553], ["Si", 0.6213, 0.8754, 0.3588], ["Si", 0.8717, 0.6288, 0.3587], ["Si", 0.0014, 0.2524, 0.3171], ["Si", 0.2499, 0.0013, 0.3159], ["Si", 0.999, 0.7488, 0.3175], ["Si", 0.252, 0.502, 0.3185], ["Si", 0.5011, 0.2515, 0.3169], ["Si", 0.7473, 0.9971, 0.3174], ["Si", 0.5, 0.7501, 0.3175], ["Si", 0.7526, 0.5037, 0.3164], ["Si", 0.125, 0.125, 0.2772], ["Si", 0.375, 0.375, 0.2772], ["Si", 0.125, 0.625, 0.2772], ["Si", 0.375, 0.875, 0.2772], ["Si", 0.625, 0.125, 0.2772], ["Si", 0.875, 0.375, 0.2772], ["Si", 0.625, 0.625, 0.2772], ["Si", 0.875, 0.875, 0.2772], ["Si", 0.0, 0.0, 0.2376], ["Si", 0.25, 0.25, 0.2376], ["Si", 0.0, 0.5, 0.2376], ["Si", 0.25, 0.75, 0.2376], ["Si", 0.5, 0.0, 0.2376], ["Si", 0.75, 0.25, 0.2376], ["Si", 0.5, 0.5, 0.2376], ["Si", 0.75, 0.75, 0.2376], ["Si", 0.125, 0.375, 0.198], ["Si", 0.375, 0.125, 0.198], ["Si", 0.125, 0.875, 0.198], ["Si", 0.375, 0.625, 0.198], ["Si", 0.625, 0.375, 0.198], ["Si", 0.875, 0.125, 0.198], ["Si", 0.625, 0.875, 0.198], ["Si", 0.875, 0.625, 0.198], ["Si", 0.0, 0.25, 0.1584], ["Si", 0.25, 0.0, 0.1584], ["Si", 0.0, 0.75, 0.1584], ["Si", 0.25, 0.5, 0.1584], ["Si", 0.5, 0.25, 0.1584], ["Si", 0.75, 0.0, 0.1584], ["Si", 0.5, 0.75, 0.1584], ["Si", 0.75, 0.5, 0.1584], ["Si", 0.125, 0.125, 0.1188], ["Si", 0.375, 0.375, 0.1188], ["Si", 0.125, 0.625, 0.1188], ["Si", 0.375, 0.875, 0.1188], ["Si", 0.625, 0.125, 0.1188], ["Si", 0.875, 0.375, 0.1188], ["Si", 0.625, 0.625, 0.1188], ["Si", 0.875, 0.875, 0.1188], ["Si", 0.9994, 0.9995, 0.0798], ["Si", 0.2548, 0.2443, 0.08], ["Si", 0.9997, 0.499, 0.079], ["Si", 0.2511, 0.7491, 0.0778], ["Si", 0.5016, 0.9983, 0.0782], ["Si", 0.7499, 0.2498, 0.078], ["Si", 0.4982, 0.5023, 0.0792], ["Si", 0.7535, 0.7456, 0.0791], ["Si", 0.1253, 0.3673, 0.0426], ["Si", 0.3768, 0.1216, 0.0377], ["Si", 0.1207, 0.8735, 0.0398], ["Si", 0.3772, 0.6256, 0.0366], ["Si", 0.6216, 0.3773, 0.0397], ["Si", 0.8774, 0.1234, 0.0387], ["Si", 0.629, 0.8709, 0.0398], ["Si", 0.8751, 0.6188, 0.0375], ["Si", 0.0249, 0.2292, 0.0006], ["Si", 0.2274, 0.0136, 0.0004], ["Si", 0.982, 0.7647, 0.9989], ["Si", 0.262, 0.4721, 0.0031], ["Si", 0.4797, 0.2736, 1.0], ["Si", 0.7732, 0.9753, 0.0006], ["Si", 0.5304, 0.7305, 0.9978], ["Si", 0.7273, 0.5126, 0.9981], ["O", 0.9006, 0.1925, 0.8836], ["O", 0.6591, 0.027, 0.7334], ["O", 0.0729, 0.3055, 0.6102], ["La", 0.619, 0.057, 0.5801], ["Ba", 0.2651, 0.5603, 0.8308], ["La", 0.0445, 0.2529, 0.8332], ["O", 0.8471, 0.2063, 0.6854], ["O", 0.1158, 0.4222, 0.8832], ["La", 0.266, 0.3314, 0.7403], ["O", 0.3814, 0.3897, 0.5209], ["O", 0.1446, 0.7932, 0.7827], ["O", 0.1151, 0.3979, 0.7892], ["Ba", 0.3552, 0.901, 0.4925], ["Ba", 0.9951, 0.5424, 0.7429], ["O", 0.1, 0.0131, 0.6173], ["O", 0.6382, 0.2946, 0.5109], ["O", 0.7085, 0.2208, 0.4346], ["La", 0.1288, 0.5081, 0.6414], ["La", 0.755, 0.2302, 0.9326], ["O", 0.1959, 0.5101, 0.9625], ["O", 0.5009, 0.3079, 0.7144], ["O", 0.3699, 0.5702, 0.9018], ["O", 0.7201, 0.024, 0.9591], ["O", 0.3666, 0.3704, 0.9879], ["La", 0.7357, 0.0167, 0.4706], ["O", 0.1767, 0.0669, 0.5198], ["O", 0.6359, 0.8957, 0.875], ["Ba", 0.0855, 0.0268, 0.91], ["Ba", 0.5072, 0.7799, 0.6489], ["Ba", 0.7588, 0.4637, 0.4722], ["O", 0.841, 0.8715, 0.7968], ["O", 0.9681, 0.9825, 0.4371], ["O", 0.036, 0.7104, 0.9586], ["La", 0.9836, 0.5002, 0.9311], ["O", 0.6338, 0.6192, 0.4114], ["O", 0.0006, 0.5331, 0.4413], ["La", 0.2475, 0.2659, 0.5629], ["La", 0.7824, 0.6844, 0.5823], ["Ba", 0.6278, 0.5065, 0.8583], ["O", 0.1269, 0.1228, 0.987], ["O", 0.5354, 0.2355, 0.9582], ["O", 0.6416, 0.3586, 0.6232], ["La", 0.7443, 0.7939, 0.9191], ["La", 0.4564, 0.2645, 0.6484], ["Ba", 0.2891, 0.9476, 0.8279], ["O", 0.2001, 0.7978, 0.8813], ["O", 0.2761, 0.7012, 0.5154], ["O", 0.8925, 0.9056, 0.8901], ["O", 0.272, 0.2667, 0.4391], ["O", 0.9734, 0.2875, 0.9608], ["O", 0.5529, 0.0635, 0.6524], ["O", 0.3381, 0.1602, 0.7763], ["O", 0.8436, 0.6175, 0.8924], ["La", 0.312, 0.3666, 0.9106], ["La", 0.8092, 0.4, 0.6601], ["O", 0.4894, 0.7909, 0.9569], ["O", 0.5521, 0.7034, 0.7188], ["La", 0.5663, 0.4126, 0.5624], ["O", 0.9863, 0.9692, 0.6977], ["O", 0.4313, 0.8901, 0.7714], ["O", 0.7748, 0.4457, 0.7237], ["O", 0.2075, 0.7322, 0.4356], ["La", 0.6319, 0.8187, 0.7718], ["La", 0.9982, 0.9673, 0.7672], ["O", 0.8755, 0.3661, 0.4067], ["La", 0.4874, 0.2558, 0.4701], ["La", 0.7874, 0.0375, 0.8487], ["La", 0.2767, 0.7179, 0.9358], ["Ba", 0.8954, 0.3208, 0.5613], ["O", 0.8904, 0.1598, 0.7902], ["O", 0.3215, 0.1591, 0.8817], ["O", 0.5489, 0.6382, 0.5846], ["O", 0.3209, 0.8829, 0.6907], ["La", 0.0683, 0.1726, 0.4768], ["La", 0.3424, 0.613, 0.5691], ["La", 0.4744, 0.2167, 0.8295], ["O", 0.0929, 0.335, 0.5176], ["O", 0.0788, 0.0405, 0.8296], ["O", 0.4103, 0.3918, 0.85], ["La", 0.3054, 0.7307, 0.7391], ["O", 0.7726, 0.7957, 0.4402], ["O", 0.0849, 0.3831, 0.6953], ["O", 0.2679, 0.9501, 0.9599], ["O", 0.914, 0.5542, 0.6246], ["O", 0.3193, 0.4227, 0.6085], ["O", 0.4889, 0.4496, 0.4372], ["O", 0.1374, 0.6605, 0.6965], ["O", 0.9071, 0.8093, 0.5428], ["La", 0.769, 0.012, 0.6679], ["O", 0.8178, 0.1048, 0.599], ["O", 0.6254, 0.3359, 0.7969], ["O", 0.3495, 0.5245, 0.7571], ["O", 0.2344, 0.698, 0.6177], ["O", 0.6377, 0.6291, 0.9847], ["Ba", 0.9988, 0.7624, 0.472], ["O", 0.8729, 0.8665, 0.9861], ["La", 0.5676, 0.4996, 0.7477], ["La", 0.976, 0.995, 0.5637], ["Ba", 0.9907, 0.7487, 0.8462], ["O", 0.7728, 0.4466, 0.9583], ["O", 0.61, 0.6312, 0.8006], ["Ba", 0.2434, 0.5078, 0.468], ["La", 0.741, 0.2315, 0.7489], ["O", 0.2773, 0.1835, 0.6866], ["O", 0.7135, 0.8592, 0.6205], ["O", 0.7601, 0.5117, 0.5423], ["O", 0.1234, 0.1241, 0.4041], ["O", 0.5177, 0.0434, 0.4382], ["O", 0.5949, 0.9844, 0.5173], ["Ba", 0.4835, 0.0234, 0.9245], ["La", 0.0697, 0.1732, 0.664], ["O", 0.8892, 0.1093, 0.5095], ["La", 0.433, 0.0504, 0.7214], ["La", 0.1394, 0.8453, 0.6582], ["O", 0.6359, 0.177, 0.8792], ["O", 0.4558, 0.1991, 0.5801], ["O", 0.3719, 0.8811, 0.4094]]}, "definitions": "The barrier for holes is the channel's valence edge less the insulator's, and that for electrons is the insulator's conduction edge less the channel's. By our own rule, the glass's valence edge passes over one filled level for every 20 anions, which in oxides usually puts it 0.2 to 0.7 eV under the highest, and with nitrogen can put it further. Its conduction edge passes over up to as many empty levels that are spread over fewer than ten atoms.", "run_times": ["r²SCAN and HSE06 on the channel's crystal in our DFT code (8 atoms): 26 s on 16 vCPUs (Intel Xeon).", "melt, quench and vibrations of the glass with PET-MAD, 6 runs (94 atoms): 910 to 2,899 s each on 4 vCPUs (AMD EPYC, Intel Xeon).", "r²SCAN relaxation of the glass in our DFT code, 6 runs (94 atoms): 314 to 965 s each on 16 vCPUs (AMD EPYC, Intel Xeon).", "levels of the glass in our DFT code, once with HSE06 and twice with dielectric-dependent PBE0, 6 runs (94 atoms): 373 to 571 s each on 16 vCPUs (AMD EPYC, Intel Xeon).", "melt and quench of the insulator on the channel with PET-MAD, 10 runs (205 atoms): 444 to 1,368 s each on 16 vCPUs (AMD EPYC, Intel Xeon).", "r²SCAN relaxation of the stack in our DFT code, 10 runs (205 atoms): 143 to 849 s each on 16 vCPUs (AMD EPYC, Intel Xeon)."]}